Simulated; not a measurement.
{"material": "amorphous SiO₂/largely crystalline HfO₂ with an oxide layer of 75% Na and 25% Tb", "family": "dipole layers between amorphous silica and largely crystalline hafnia", "design": {"dopant": "Na", "codopant": "Tb", "share": 25}, "added_cations_1e14_per_cm2": {"Na": 5.44, "Tb": 1.81}, "method": "Learned potentials made this structure. NEP89 quenched the two films, and PET-MAD relaxed them, and then, with every mass set to 25 u, melted the middle of the stack at 5000 K, held it at 3200 K for 4.5 ps, cooled it to 1400 K in 9 ps and then to 100 K, and relaxed it. r²SCAN in our DFT code at 500 eV (PAW, Γ point, dipole correction) then relaxed it for up to 12 steps, towards 0.12 eV/Å. Atoms tagged 0 stayed where the potentials put them, and those tagged 2 moved as one body. The undoped stacks' and crystalline oxides' values were calculated beforehand in our DFT code, with the same PAW files. A threshold shift is the vacuum step of a blank, which is the same stack with a layer of HfO₂, less this stack's. The learned potential is poor for open 4f shells, so it melted Y in place of Tb, and only the DFT relaxation tells the two apart. There Tb is trivalent, with its 4f electrons held in the core, so their levels are left out of the gap.", "check_against_measurements": "This method missed its check: for six elements, differences between mean shifts were 0.32 V off, where 0.25 was allowed and predicting no change gives 0.44. That supports a large change's direction, and not its size. The other quantities are unchecked. No measured shift was compared for Na. No measured shift was compared for Tb.", "limits": "There is no silicon channel, gate metal or fixed charge, and the layer was put at the interface by hand. The potentials have no explicit long-range electrostatics. PET-MAD's energies favour large dipoles more than r²SCAN's do, so it probably exaggerates differences between layers. The slab's free faces can set its gap. The melt's height is fixed by an assumed volume for each oxide, which the added thickness mostly repeats.", "note": "This is one small glass. Its step scatters from glass to glass by 0.6 to 1.2 V, depending on the layer, so only the mean of many is a prediction. A state's shares are as our DFT code divides it among the atoms, and another division would give other shares.", "caution": "Some of these results are doubtful; see the notes after them.", "zero_of_the_shifts": "The blank only adds HfO₂ to HfO₂, which should shift nothing, yet its vacuum step lies 0.26 ± 0.05 V from that of the stack with no layer, for an unknown cause. So the zero of these shifts is unsure by about that much, and those from the blank were mostly more negative than the measured ones.", "threshold_shift_of_all_cells_V": {"mean": -1.317, "standard_error": 0.083, "cells": 126, "mean_from_the_stack_with_no_layer": -1.059}, "r2SCAN": {"vacuum_step_hafnia_less_silica_eV": -0.948, "slab_gap_eV": 4.025, "highest_filled_state_shares": {"O": 0.94, "Si": 0.04, "Hf": 0.0, "Tb": 0.0, "Na": 0.02}, "lowest_empty_state_shares": {"O": 0.42, "Si": 0.0, "Hf": 0.57, "Tb": 0.01, "Na": 0.0}, "threshold_shift_V": -0.679, "largest_force_left_eV_per_angstrom": 0.119, "dopants": {"Na": {"effective_coordination_number": 4.34, "oxygen_bond_angstrom": 2.372, "share_of_its_oxygens_on_Si": 0.71, "share_of_its_oxygens_on_Hf": 0.43}, "Tb": {"effective_coordination_number": 5.31, "oxygen_bond_angstrom": 2.278, "share_of_its_oxygens_on_Si": 0.18, "share_of_its_oxygens_on_Hf": 0.91}}, "Si_O_Si_bridges": 45, "oxygens_on_one_Si": 7, "O_O_bonds": 0}, "structure_from_the_learned_potentials": {"cell_angstrom": [10.5, 10.5, 29.0], "elements": "O O O Si O Si Si Si O O O O O O Si O Si Si O O O O O O Si O Si O O Si Si Si O Si O O O Si Si O O O O O O O O Si O O O Si O Si O O O O O O Si O Si O Si O Si O Si O Si O O O O O O O Hf O O O O O O Hf Hf Hf O Hf O Hf O O Hf O O O O O O O O O O Hf O O Hf O O O O Hf O Hf Hf O O O O Hf O Hf O O Hf O O O Hf Hf O O Hf Hf Hf Hf O Hf Hf O O Hf Tb O O O Na Tb O Na Na Na Na O Na O", "tags": "10100011111111100111100011000101010111110011101110101110000000100111000011211211212212221111122212121121122211221111222221211221111121222221222111111111111111", "positions_angstrom": [[4.623, 7.942, 11.472], [4.009, 0.845, 6.057], [0.961, 1.476, 12.18], [4.506, 9.771, 6.172], [3.148, 3.468, 6.524], [2.521, 4.906, 7.121], [2.908, 4.886, 10.052], [8.756, 3.016, 9.468], [7.003, 1.135, 11.644], [9.32, 5.517, 11.813], [9.178, 2.314, 13.282], [9.24, 0.322, 11.4], [1.476, 5.408, 10.64], [7.421, 6.07, 13.672], [6.586, 2.653, 11.242], [4.399, 2.02, 8.417], [7.486, 9.611, 6.363], [3.843, 2.084, 9.991], [3.345, 0.978, 13.189], [3.093, 0.711, 10.6], [7.389, 9.174, 12.349], [7.993, 0.663, 6.222], [10.472, 0.589, 6.607], [8.596, 8.468, 5.949], [7.695, 10.138, 10.986], [6.755, 6.214, 11.175], [9.773, 7.464, 6.505], [3.448, 8.718, 5.461], [9.188, 4.302, 8.634], [2.276, 0.55, 12.076], [3.411, 1.947, 7.12], [7.709, 5.394, 12.239], [0.634, 7.739, 5.615], [9.871, 1.712, 11.918], [2.069, 1.305, 7.778], [1.826, 9.474, 12.189], [1.03, 6.885, 12.685], [8.4, 9.116, 13.63], [0.502, 5.435, 12.051], [7.19, 3.094, 9.807], [2.666, 6.396, 6.413], [0.243, 10.16, 9.002], [8.52, 9.029, 9.989], [2.758, 3.267, 10.169], [0.857, 4.31, 13.082], [9.349, 5.873, 6.432], [6.183, 9.915, 10.067], [0.62, 8.347, 12.179], [0.381, 8.137, 10.577], [8.902, 1.745, 8.5], [4.983, 2.523, 11.048], [9.834, 4.478, 7.146], [4.249, 5.512, 10.721], [8.28, 1.637, 14.454], [9.688, 2.836, 10.766], [1.863, 9.152, 7.301], [10.144, 7.732, 8.082], [6.03, 9.548, 5.59], [9.42, 3.087, 6.34], [0.948, 4.583, 7.295], [9.185, 1.55, 6.9], [3.348, 5.159, 8.478], [5.321, 6.789, 10.637], [7.209, 9.273, 7.926], [2.166, 7.961, 6.186], [6.666, 1.96, 14.724], [9.969, 8.761, 9.386], [7.093, 3.84, 12.236], [1.078, 0.036, 7.662], [4.611, 9.432, 7.77], [5.838, 8.989, 8.724], [5.655, 7.423, 9.113], [3.208, 1.889, 19.021], [5.471, 1.962, 17.696], [1.734, 4.277, 23.487], [5.79, 7.032, 16.575], [5.742, 7.573, 19.804], [4.173, 0.768, 23.537], [10.02, 9.559, 19.22], [3.64, 2.889, 15.644], [1.769, 2.53, 21.53], [8.842, 1.977, 15.926], [1.733, 0.777, 23.483], [6.986, 7.772, 23.488], [5.662, 9.502, 17.816], [5.611, 4.271, 22.014], [0.362, 4.274, 22.011], [8.279, 6.02, 23.111], [0.3, 4.28, 19.927], [6.564, 2.445, 19.417], [5.589, 4.412, 17.067], [2.427, 6.92, 19.382], [0.031, 9.218, 17.347], [4.176, 4.27, 23.538], [5.61, 0.769, 22.015], [9.423, 0.773, 23.539], [3.56, 10.471, 16.689], [1.771, 9.522, 21.529], [9.907, 8.754, 13.156], [9.426, 4.272, 23.537], [1.057, 6.446, 17.997], [9.807, 6.611, 15.776], [9.742, 2.525, 21.721], [3.136, 8.679, 18.825], [0.513, 7.782, 19.957], [8.277, 9.52, 23.113], [9.747, 9.525, 21.724], [4.494, 2.52, 21.724], [6.891, 9.261, 19.414], [0.419, 0.831, 19.79], [7.021, 6.022, 21.528], [9.745, 6.022, 21.718], [5.026, 9.374, 14.667], [3.787, 3.409, 17.479], [8.554, 8.111, 19.437], [7.164, 3.117, 16.523], [8.276, 2.522, 23.114], [4.495, 9.519, 21.721], [7.022, 9.516, 21.53], [6.985, 4.274, 23.484], [1.735, 7.771, 23.481], [4.041, 0.063, 18.576], [1.772, 6.019, 21.525], [7.789, 6.43, 15.712], [3.692, 5.602, 18.567], [4.496, 6.02, 21.721], [0.36, 0.776, 22.014], [5.691, 0.564, 19.924], [7.788, 6.003, 17.908], [8.011, 3.046, 18.344], [0.82, 7.623, 16.446], [1.299, 2.614, 19.353], [9.427, 7.77, 23.534], [8.318, 0.082, 18.853], [0.362, 7.771, 22.009], [5.614, 7.769, 22.014], [3.026, 6.019, 23.11], [3.025, 2.521, 23.112], [4.175, 7.769, 23.538], [5.814, 5.944, 18.431], [3.027, 9.518, 23.112], [7.019, 2.52, 21.531], [6.982, 0.771, 23.484], [4.431, 8.533, 16.275], [9.521, 6.072, 19.231], [8.07, 4.486, 15.574], [1.756, 3.472, 17.679], [8.505, 0.072, 14.282], [2.858, 8.659, 10.115], [4.571, 1.036, 15.009], [5.769, 4.217, 19.812], [10.222, 4.047, 15.004], [2.651, 3.278, 13.556], [5.794, 7.647, 13.371], [5.069, 10.049, 12.093], [7.842, 8.311, 14.893], [8.515, 10.205, 16.538], [2.668, 7.732, 15.806]]}, "structure_after_r2SCAN": {"cell_angstrom": [10.5, 10.5, 29.0], "elements": "O O O Si O Si Si Si O O O O O O Si O Si Si O O O O O O Si O Si O O Si Si Si O Si O O O Si Si O O O O O O O O Si O O O Si O Si O O O O O O Si O Si O Si O Si O Si O Si O O O O O O O Hf O O O O O O Hf Hf Hf O Hf O Hf O O Hf O O O O O O O O O O Hf O O Hf O O O O Hf O Hf Hf O O O O Hf O Hf O O Hf O O O Hf Hf O O Hf Hf Hf Hf O Hf Hf O O Hf Tb O O O Na Tb O Na Na Na Na O Na O", "tags": "10100011111111100111100011000101010111110011101110101110000000100111000011211211212212221111122212121121122211221111222221211221111121222221222111111111111111", "positions_angstrom": [[4.696, 7.857, 11.49], [4.009, 0.845, 6.057], [1.048, 1.386, 12.088], [4.506, 9.771, 6.172], [3.148, 3.468, 6.524], [2.521, 4.906, 7.121], [2.958, 4.854, 10.045], [8.798, 3.01, 9.465], [7.034, 1.105, 11.654], [9.42, 5.452, 11.803], [9.317, 2.301, 13.18], [9.27, 0.324, 11.313], [1.528, 5.389, 10.602], [7.541, 6.067, 13.623], [6.636, 2.626, 11.262], [4.399, 2.02, 8.417], [7.486, 9.611, 6.363], [3.895, 2.065, 9.994], [3.437, 0.916, 13.15], [3.182, 0.668, 10.566], [7.461, 9.155, 12.348], [7.993, 0.663, 6.222], [10.472, 0.589, 6.607], [8.596, 8.468, 5.949], [7.733, 10.111, 10.975], [6.84, 6.15, 11.13], [9.773, 7.464, 6.505], [3.448, 8.718, 5.461], [9.188, 4.302, 8.634], [2.374, 0.486, 12.034], [3.411, 1.947, 7.12], [7.804, 5.351, 12.211], [0.634, 7.739, 5.615], [9.976, 1.677, 11.823], [2.069, 1.305, 7.778], [1.948, 9.402, 12.148], [1.149, 6.838, 12.646], [8.527, 9.077, 13.58], [0.603, 5.384, 12.031], [7.244, 3.085, 9.839], [2.666, 6.396, 6.413], [0.243, 10.16, 9.002], [8.546, 8.973, 9.995], [2.8, 3.238, 10.179], [1.03, 4.258, 13.033], [9.349, 5.873, 6.432], [6.209, 9.899, 10.07], [0.732, 8.288, 12.115], [0.475, 8.105, 10.519], [8.902, 1.745, 8.5], [5.032, 2.522, 11.049], [9.834, 4.478, 7.146], [4.321, 5.451, 10.693], [8.496, 1.595, 14.374], [9.812, 2.827, 10.697], [1.863, 9.152, 7.301], [10.144, 7.732, 8.082], [6.03, 9.548, 5.59], [9.42, 3.087, 6.34], [0.948, 4.583, 7.295], [9.185, 1.55, 6.9], [3.348, 5.159, 8.478], [5.392, 6.73, 10.622], [7.209, 9.273, 7.926], [2.166, 7.961, 6.186], [6.898, 1.916, 14.672], [9.999, 8.745, 9.386], [7.15, 3.81, 12.259], [1.078, 0.036, 7.662], [4.611, 9.432, 7.77], [5.838, 8.989, 8.724], [5.655, 7.423, 9.113], [3.568, 1.822, 18.931], [5.806, 1.926, 17.593], [2.122, 4.175, 23.365], [6.062, 6.978, 16.529], [6.095, 7.501, 19.693], [4.561, 0.666, 23.415], [10.374, 9.451, 19.103], [3.934, 2.875, 15.538], [2.157, 2.428, 21.408], [9.122, 1.943, 15.816], [2.121, 0.675, 23.362], [7.373, 7.67, 23.366], [6.0, 9.457, 17.708], [5.998, 4.169, 21.892], [0.75, 4.172, 21.89], [8.666, 5.918, 22.99], [0.675, 4.181, 19.816], [6.914, 2.357, 19.309], [5.881, 4.374, 16.943], [2.756, 6.826, 19.255], [0.391, 9.093, 17.238], [4.563, 4.168, 23.416], [5.998, 0.667, 21.893], [9.811, 0.671, 23.418], [3.868, 10.425, 16.623], [2.159, 9.42, 21.408], [10.002, 8.697, 13.045], [9.814, 4.17, 23.415], [1.382, 6.339, 17.866], [10.046, 6.55, 15.705], [10.13, 2.423, 21.6], [3.5, 8.565, 18.672], [0.875, 7.687, 19.831], [8.665, 9.418, 22.991], [10.135, 9.423, 21.602], [4.882, 2.418, 21.602], [7.256, 9.179, 19.285], [0.793, 0.707, 19.675], [7.408, 5.92, 21.406], [10.133, 5.92, 21.596], [5.254, 9.312, 14.571], [4.094, 3.354, 17.381], [8.908, 8.01, 19.306], [7.44, 3.086, 16.426], [8.664, 2.42, 22.992], [4.883, 9.417, 21.6], [7.409, 9.414, 21.409], [7.373, 4.172, 23.362], [2.123, 7.669, 23.359], [4.388, -0.016, 18.496], [2.159, 5.917, 21.403], [8.031, 6.375, 15.645], [3.998, 5.478, 18.467], [4.883, 5.918, 21.599], [0.747, 0.674, 21.892], [6.057, 0.473, 19.808], [8.08, 5.888, 17.814], [8.33, 2.993, 18.229], [1.121, 7.502, 16.313], [1.645, 2.501, 19.24], [9.815, 7.668, 23.412], [8.69, -0.008, 18.732], [0.75, 7.669, 21.887], [6.001, 7.667, 21.892], [3.414, 5.917, 22.988], [3.413, 2.419, 22.991], [4.563, 7.667, 23.416], [6.125, 5.862, 18.352], [3.414, 9.416, 22.99], [7.407, 2.418, 21.41], [7.37, 0.669, 23.362], [4.719, 8.482, 16.198], [9.874, 5.955, 19.099], [8.312, 4.442, 15.416], [2.059, 3.35, 17.558], [8.735, 0.038, 14.198], [2.927, 8.528, 10.085], [4.798, 0.987, 14.894], [6.113, 4.128, 19.704], [10.476, 3.942, 14.981], [2.926, 3.316, 13.468], [5.912, 7.547, 13.333], [5.125, 9.935, 12.103], [8.051, 8.28, 14.878], [8.922, 10.175, 16.435], [2.976, 7.659, 15.71]]}, "notes_on_the_results": {"known_limit": "Where our DFT code holds a lanthanide's 4f shell in the core, it uses pslibrary's PAW files with an added f projector. That projector was set by agreement with VASP, so a repeat in VASP isn't wholly independent. "}, "run_times": ["melt and quench of 2 cells with the learned potential PET-MAD, 64 runs (158 atoms): 2,491 to 6,196 s each on 4 vCPUs (AMD EPYC, Intel Xeon).", "r²SCAN relaxation in our DFT code, 127 runs (158 atoms): 100 to 1,220 s each on 16 vCPUs (AMD EPYC, Intel Xeon).", "HSE06 single point in our DFT code, 4 runs (158 atoms): 748 to 918 s each on 16 vCPUs (Intel Xeon)."]}